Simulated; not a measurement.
{"formula": "Sn6Te3Se2S", "space_group": "C2/m", "property": "electric field gradients and quadrupole couplings", "method": {"name": "r²SCAN+rVV10", "program": "dft", "known_error": "These runs use's own PAW data, which differ from the ground state's."}, "notes": ["The gradients are for atoms at rest. Vzz is the tensor's principal value of largest size. A coupling is the size of eQVzz/h, for the isotope's tabulated quadrupole moment Q (Stone, IAEA, INDC(NDS)-0833, 2021). A site's number counts its element's sites in the structure's order.", "Spin–orbit coupling is left out, which can move the gradients at and beside Sn and Te. In our tests it moved some heavy elements' by next to nothing, and Bi's in Bi₂Se₃ by over half.", "The remaining notes are on the crystal's structure and ground state.", "The ground state's two gaps alone don't show whether spin–orbit coupling has inverted the bands."], "caution": "The crystal's structure or ground state is in some doubt; see the notes after the results.", "structure": {"cell": {"a": 7.511, "b": 13.012, "c": 7.471, "beta": 109.6}, "sites": [["Sn", "4i", 0.25, 0, 0.7309], ["Sn", "8j", 0.2399, 0.3365, 0.7296], ["Te", "2a", 0, 0, 0], ["Te", "4g", 0, 0.3307, 0], ["Se", "4h", 0, 0.1659, 0.5], ["S", "2d", 0, 0.5, 0.5]], "relaxed_in": "r²SCAN+rVV10", "starting_structure": "a calculated one from the Alexandria database"}, "values": {"sites": {"Sn1": {"Vzz_1e21_V_per_m2": 2.69, "asymmetry": 0.14}, "Sn2": {"Vzz_1e21_V_per_m2": 2.43, "asymmetry": 0.13}, "Te1": {"Vzz_1e21_V_per_m2": 6.74, "asymmetry": 0.13}, "Te2": {"Vzz_1e21_V_per_m2": 6.22, "asymmetry": 0.18}, "Se": {"Vzz_1e21_V_per_m2": -5.2, "asymmetry": 0.02}, "S": {"Vzz_1e21_V_per_m2": -1.56, "asymmetry": 0.07, "Vzz_axis": "at 57° to its shortest bond (to Sn)", "isotope": "33S", "quadrupole_coupling_size_MHz": 2.61, "highest_NQR_line_MHz": 1.31}}}, "ground_state": {"method": "r²SCAN+rVV10", "program": "dft", "energy_above_hull_meV_per_atom": 42, "magnetic_order": "none"}, "notes_on_the_results": {"notes": ["By Löwdin's projections in the DFT code, S's p orbital along the axis of Vzz holds 1.55 electrons, and the two across it 1.51 each on average. These counts move charge from anions to cations, so they compare only between sites with like neighbours, and to about 0.03 electron. In our tests an imbalance of under 0.2 electron followed the gradient poorly.", "At Sn1, Sn2, Te1, Te2 and Se, a coarser mesh of k-points may change the gradient by up to a quarter, or by 0.04 × 10²¹ V/m² where it is small.", "The remaining notes are on the crystal's structure and ground state.", "The ground state's bands, in r²SCAN+rVV10, touch or overlap only slightly, and that functional can close a real gap."]}, "run_times": {"this_property": ["r²SCAN+rVV10 single point with electric field gradients (12 atoms, 576 k-points): 67 s on 16 vCPUs (Intel Xeon).", "r²SCAN+rVV10 single point with electric field gradients on a coarser k-mesh as a check (12 atoms, 288 k-points): 2.3 min on 4 vCPUs (Intel Xeon).", "r²SCAN+rVV10 single point (12 atoms, 5×5×5 k-mesh): 16 s on 16 vCPUs (AMD EPYC).", "Together these used 31 vCPU-minutes."]}}